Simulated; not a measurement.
{"formula": "PdPtCuZn", "space_group": "F-43m", "property": "Bader charges", "method": {"name": "r²SCAN, with Bader's analysis of the density", "program": "our DFT code", "known_error": "In our tests on over 100 crystals, our DFT code's and VASP's mean charges of an element differed by 0.01 e in the median, and by about 0.3 e at most, in perchlorates, where our DFT code's match a calculation with all the electrons."}, "notes": ["A Bader charge is not an oxidation state: in a salt it's usually smaller, and in an alloy it also counts how the atoms share the space.", "Our own script averages the atoms' charges, and gives any maximum of the density on a bond between two like atoms of a non-metal or metalloid to those atoms.", "Electrons between the atoms, as in an electride, count as an atom's unless the density has a maximum there.", "The values leave out spin–orbit coupling."], "values": {"mean_charges_e": {"Pd": -0.24, "Pt": -0.68, "Cu": 0.31, "Zn": 0.61}, "mean_basin_volumes_Å3": {"Pd": 15.4, "Pt": 18.3, "Cu": 10.5, "Zn": 10.2}}, "structure": {"cell": {"a": 6.014}, "sites": [["Pd", "4a", 0, 0, 0], ["Pt", "4b", 0.5, 0.5, 0.5], ["Cu", "4c", 0.25, 0.25, 0.25], ["Zn", "4d", 0.75, 0.75, 0.75]], "relaxed_in": "r²SCAN", "starting_structure": "a calculated one from the Alexandria database"}, "ground_state": {"method": "r²SCAN", "program": "our DFT code", "energy_above_hull_meV_per_atom": 0, "magnetic_order": "none"}, "run_times": {"this_property": ["Our DFT code, r²SCAN single point with Bader charges (4 atoms, 16×16×16 k-mesh): 18 s on 4 vCPUs (AMD EPYC)."]}}